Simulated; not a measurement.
{"formula": "TbCo2In", "space_group": "Pmma", "property": "surface energy and work function", "of": {"face": "(1 0 0)", "termination": "half a plane of Co, with TbCoIn at 1.25 Å beneath it as cut"}, "method": {"name": "r²SCAN on a slab", "program": "our DFT code", "known_error": "In our r²SCAN tests on four faces of Fe and Ni, work functions were 0.25 to 1.0 eV too low, and Fe's mean surface energy matched measurement; other magnets' are untested."}, "notes": ["The slab was started in the crystal's magnetic order, and no other was tried at the face.", "The surface stress is rough: in our test on one face of a metal, it went from 0.8 to 1.9 N/m with the mesh and the thickness.", "The moments are sizes, for each element's outermost atoms, however deep those lie. Each is within a sphere whose radius is about 0.4 of its atom's shortest bond, so a change in that bond at the face changes the value by that alone.", "The cut leaves half of one plane on each side, and a face that ends in a whole plane can have very different values.", "The cut breaks 13.7 Co–Co (2.43 to 2.77 Å), 13.7 Tb–Co (2.92 to 3.17 Å), 13.7 Tb–In (3.22 Å), 3.4 Co–In (2.85 Å) and 3.4 In–In (3.31 Å) bonds per nm², for the two new faces together.", "The slab is bare and stoichiometric. A learned potential (PET-OMat) chose its cut and starting positions, from which r²SCAN relaxed it. A reconstruction may have been missed, and no other thickness was tried.", "The remaining notes are on the crystal's structure and ground state.", "Tb is calculated as trivalent, with its 4f electrons held in the core, so their moment and levels are left out. Its PAW file is pslibrary's, regenerated with an added f projector that was set by agreement with VASP.", "r²SCAN puts the magnetic metals Cr, Fe and Co too low in energy beside many of their compounds, so one that has been made can seem unstable, most of all where that element is among its competing phases.", "r²SCAN can give a metal moments that are too large, or that the real one lacks, and can choose the wrong order."], "caution": "The crystal's structure or ground state is in some doubt; see the notes after the results.", "values": {"surface_energy_J_per_m2": 1.47, "work_function_eV": 3.88, "tensile_surface_stress_averaged_over_directions_N_per_m": 2.1, "outer_atoms_move_out_from_slab_middle_A": {"Co": -0.21}, "moment_within_spheres_of_topmost_atoms_μB": {"Co": 2.03}, "their_moment_within_spheres_in_the_crystal_μB": {"Co": 1.91}}, "structure": {"cell": {"a": 4.987, "b": 3.993, "c": 7.292}, "sites": [["Tb", "2e", 0.25, 0, 0.2904], ["Co", "2b", 0, 0.5, 0], ["Co", "2e", 0.25, 0, 0.918], ["In", "2f", 0.25, 0.5, 0.6493]], "relaxed_in": "r²SCAN", "starting_structure": "a calculated one from the Materials Project", "slab": {"atoms": 48, "thickness_A": 15.0, "surface_cell": {"a": 3.99, "b": 14.58, "gamma": 90.0}}}, "ground_state": {"method": "r²SCAN", "program": "our DFT code", "energy_above_hull_meV_per_atom": 16, "magnetic_order_without_4f_moments": "antiferromagnetic", "kind_of_order_is_decided_in_this_method": false}, "notes_on_the_results": {"notes": ["Another cut of this face gives 1.48 J/m², as the mean of its two sides.", "The remaining notes are on the crystal's structure and ground state.", "The magnetic order is undecided, since the lowest states are too close to rank with confidence."]}, "run_times": {"this_property": ["The learned potential PET-OMat, first guess at the structure, which DFT may not use (16 atoms): 13 s on 4 vCPUs (AMD EPYC).", "The learned potential PET-OMat, screening and relaxations of candidate slabs, 3 runs (at most 96 atoms): from 52 s (1 face) to 2.3 min (13 faces) on 16 vCPUs (Intel Xeon), summing to 4.4 min.", "Our DFT code, r²SCAN relaxation in a fixed cell, 4 runs (spin-polarised, cell with vacuum): from 1.8 min (16 atoms, 80 k-points, 5 steps) to 15 min (48 atoms, 30 k-points, 10 steps) on 16 vCPUs (Intel Xeon), summing to 32 min.", "Our DFT code, r²SCAN single point, 7 runs (spin-polarised): from 79 s (16 atoms, 728 k-points) to 16 min (48 atoms, 56 k-points, cell with vacuum) on 16 vCPUs (Intel Xeon), summing to 51 min.", "Together these used 23 vCPU-hours.", "These runs were for 4 cuts of its faces together."]}}